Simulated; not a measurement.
{"formula": "NaNd(SO4)2·H2O", "space_group": "P3_121", "property": "Bader charges", "method": {"name": "r²SCAN, with Bader's analysis of the density", "program": "our DFT code", "known_error": "In our tests on ten compounds of lanthanides with 4f in the core, our DFT code's charge on the lanthanide was 0.03 to 0.08 e higher than VASP's, and no other element's differed by more."}, "notes": ["Sites are numbered by element in the order of the structure's list, and are given only where an element's atoms differ by 0.05 e or more.", "A Bader charge is not an oxidation state: in a salt it's usually smaller, and in an alloy it also counts how the atoms share the space.", "Our own script averages the atoms' charges, and gives any maximum of the density on a bond between two like atoms of a non-metal or metalloid to those atoms.", "The remaining notes are on the crystal's structure and ground state.", "Nd is calculated as trivalent, with its 4f electrons held in the core, so their moment and levels are left out. Its PAW file is pslibrary's, regenerated with an added f projector that was set by agreement with VASP.", "The gap in r²SCAN is usually too narrow, but the 4f levels that are left out, above all Pr's and Tb's, can really lie inside a wide gap, and make the real one narrower still."], "values": {"mean_charges_e": {"Na": 0.92, "Nd": 2.38, "H": 0.63, "S": 4.09, "O": -1.41}, "charges_of_unlike_sites_e": {"O1": -1.23, "O2": -1.44, "O3": -1.43, "O4": -1.43, "O5": -1.44}, "mean_basin_volumes_Å3": {"Na": 8.8, "Nd": 15.6, "H": 2.1, "S": 3.4, "O": 15.8}}, "structure": {"cell": {"a": 6.985, "c": 12.846}, "sites": [["Na", "3a", 0.4738, 0, "1/3"], ["Nd", "3b", 0.4356, 0, "5/6"], ["H", "6c", 0.0532, 0.9516, 0.5361], ["S", "6c", 0.0125, 0.4553, 0.4107], ["O", "3b", 0.081, 0, "5/6"], ["O", "6c", 0.1209, 0.6195, 0.8476], ["O", "6c", 0.1304, 0.391, 0.989], ["O", "6c", 0.1336, 0.6429, 0.338], ["O", "6c", 0.1653, 0.4093, 0.4708]], "relaxed_in": "r²SCAN", "starting_structure": "a measured one from the Crystallography Open Database"}, "ground_state": {"method": "r²SCAN", "program": "our DFT code", "energy_above_hull_meV_per_atom": 0, "magnetic_order_without_4f_moments": "none"}, "run_times": {"this_property": ["Our DFT code, r²SCAN single point with Bader charges (45 atoms, 81 k-points): 38 s on 16 vCPUs (AMD EPYC)."]}}